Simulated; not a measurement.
{"formula": "Ba3CaSi2", "space_group": "Ibam", "property": "lattice thermal conductivity", "of": {"temperature_K": 300}, "method": {"name": "the phonons' Boltzmann equation with three-phonon, four-phonon and isotope scattering, and wave-like tunnelling between branches, on forces from r²SCAN", "program": "The DFT code, phono3py 4.13 and FourPhonon 1.3, with our own scripts for the force constants", "known_error": "In our test of r²SCAN near 300 K on 44 crystals that are bonded in three dimensions, it lay typically 13% above single crystals' measured values and 50% above polycrystals', and one in ten was off by a factor of 2."}, "notes": ["Ba and Ca are ordered here on sites with like surroundings, over which a real sample may mix them at random. The conductivity is the ordered model's. Scattering by disorder is left out, so the disordered alloy's may be several times lower, above all where it mixes unlike masses.", "The conductivity is a mean over directions, for the perfect lattice as it is at 0 K, whether or not that survives to this temperature.", "The force constants were fitted to the forces in 118 randomly displaced supercells, without the long-range forces of Born charges, for which the crystal's gap in r²SCAN is too narrow.", "The strongest bonds set the cubic forces' share, which says little of a loosely held atom.", "The carriers' medians are weighted by the heat that each mode carries, and that of the free path needn't be the product of the other two. These medians follow whichever modes still carry the heat, so more scattering can raise them.", "Branches are counted from the lowest at each wavevector.", "The phonons' mesh has 810 wavevectors, and a listed mode's share of the heat is that of all its equivalent wavevectors together. The modes nearest Γ also stand for the longer waves that the mesh misses, so their shares, and those of the lowest frequencies, depend on the mesh. The four-phonon rates are sampled at random, so the lifetime and share of a mode that is scattered mostly that way can be far off.", "Tunnelling between branches is in the conductivity, and is left out of the shares of the heat and of the medians.", "An element's sites are numbered in the order in which the structure lists them.", "Wavevectors q are in the reciprocal axes of the conventional cell. After ≡ comes the shortest equivalent one."], "caution": "The crystal's structure or ground state is in some doubt; see the notes after the results.", "structure": {"cell": {"a": 7.693, "b": 16.066, "c": 7.276}, "sites": [["Ba", "4a", 0, 0, 0.25], ["Ba", "8j", 0.204, 0.313, 0], ["Ca", "4b", 0.5, 0, 0.25], ["Si", "8j", 0.2225, 0.6131, 0]], "relaxed_in": "r²SCAN", "starting_structure": "a calculated one from the Alexandria database"}, "values": {"conductivity_W_per_m_K": 1.1, "conductivity_by_axis_W_per_m_K": {"a": 0.86, "b": 1.1, "c": 1.5}, "isotopically_pure_conductivity_W_per_m_K": 1.1, "conductivity_in_100_nm_grains_W_per_m_K": 0.89, "conductivity_by_axis_within_one_100_nm_grain_W_per_m_K": {"a": 0.67, "b": 0.73, "c": 1.3}, "frequency_below_which_heat_is_carried_in_100_nm_grains_cm-1": {"50%": 46, "90%": 150}, "percent_of_heat_by_the_lowest_three_branches_in_100_nm_grains": 41, "lattice_thermal_diffusivity_mm2_per_s": 1.1, "isochoric_heat_capacity_MJ_per_m3_K": 1.07, "heat_carriers": {"median_free_path_nm": 8.7, "median_speed_km_per_s": 1.5, "median_lifetime_ps": 6.9, "percent_of_heat_capacity_that_carries_half_the_heat": 2.2}, "frequency_below_which_heat_is_carried_cm-1": {"50%": 33, "90%": 139}, "percent_of_heat_by_frequency_cm-1": {"0 to 20": 31, "20 to 40": 25, "40 to 60": 15, "60 to 80": 11, "80 to 100": 3, "100 to 120": 1, "120 to 140": 4, "140 to 160": 3, "160 to 180": 1, "180 to 200": 2, "over 200": 4}, "percent_of_heat_by_branch": {"1": 19, "2": 18, "3": 17, "4": 4, "5": 2, "6": 4, "7 to 36": 37}, "modes_that_carry_the_most_heat": [{"branch": 3, "at": "q = (0, 1/5, 0)", "equivalent_wavevectors": 2, "frequency_cm-1": 15, "speed_km_per_s": 3.5, "lifetime_ps": 150, "percent_of_heat": 6.2}, {"branch": 2, "at": "q = (0, 0, 1/9)", "equivalent_wavevectors": 2, "frequency_cm-1": 12, "speed_km_per_s": 2.2, "lifetime_ps": 89, "percent_of_heat": 2.0}, {"branch": 1, "at": "q = (1/9, 1/5, 1/9)", "equivalent_wavevectors": 8, "frequency_cm-1": 14, "speed_km_per_s": 1.7, "lifetime_ps": 45, "percent_of_heat": 1.7}, {"branch": 2, "at": "q = (0, 1/5, 1/9)", "equivalent_wavevectors": 4, "frequency_cm-1": 14, "speed_km_per_s": 2.1, "lifetime_ps": 49, "percent_of_heat": 1.5}, {"branch": 3, "at": "q = (1/9, 0, 0)", "equivalent_wavevectors": 2, "frequency_cm-1": 12, "speed_km_per_s": 2.4, "lifetime_ps": 58, "percent_of_heat": 1.5}, {"branch": 2, "at": "q = (1/9, 0, 0)", "equivalent_wavevectors": 2, "frequency_cm-1": 11, "speed_km_per_s": 2.1, "lifetime_ps": 74, "percent_of_heat": 1.4}, {"branch": 1, "at": "q = (1/9, 0, 0)", "equivalent_wavevectors": 2, "frequency_cm-1": 9, "speed_km_per_s": 2.0, "lifetime_ps": 83, "percent_of_heat": 1.4}, {"branch": 1, "at": "q = (0, 0, 1/9)", "equivalent_wavevectors": 2, "frequency_cm-1": 9, "speed_km_per_s": 1.9, "lifetime_ps": 86, "percent_of_heat": 1.4}], "heat_capacity_weighted_anharmonic_linewidth_percent_of_frequency": 2.5, "cubic_forces_at_classical_thermal_displacements_percent_of_harmonic": 20, "four_phonon_percent_of_heat_carrying_phonons_scattering": 15, "tunnelling_percent_of_conductivity": 11}, "ground_state": {"method": "r²SCAN", "program": "dft", "energy_above_hull_meV_per_atom": 44, "magnetic_order": "none"}, "notes_on_the_results": {"notes": ["The conductivity would be 20% higher without four-phonon scattering, and 1% lower in the relaxation-time approximation.", "Our own correction for the longest sound waves, which phono3py's mesh samples poorly, gives 10% of the conductivity.", "The grains' walls are taken to scatter every phonon. The conductivity in grains includes 0.12 W/(m K) of tunnelling, which was calculated again with the walls' scattering added to the modes' widths. The values by axis within one grain include tunnelling.", "Tunnelling isn't calculated again for the mean values without four-phonon scattering and with one isotope of each element, but is held at 0.12 W/(m K).", "By the fitted force constants, the lowest optical mode at Γ is 34 cm⁻¹, moving the atoms mostly along c, with 83% of its kinetic energy on Ba (45% on Ba2 and 38% on Ba1) and 13% on Si; and the lowest mode of the waves that double the cell, at the zone-boundary point q = (0, 0, 1) ≡ (0, 1, 0), is 20 cm⁻¹, moving the atoms mostly along c, with 99% of its kinetic energy on Ba (98% on Ba2). Under 40 cm⁻¹ the fit can be off by tens of cm⁻¹, and can hide a weak instability. A mode can be low because its atoms are heavy, so these shares needn't show which atom is held most loosely.", "A separate calculation of its harmonic spectrum, by frozen waves, found no imaginary mode at its own wavevectors.", "The remaining notes are on the crystal's structure and ground state.", "In r²SCAN, a gap as narrow as this crystal's is often half the real one, or less."]}, "run_times": {"this_property": ["Drawing of randomly displaced supercells: 2 s on 4 vCPUs (AMD EPYC).", "r²SCAN single point, 122 runs: from 17 s (36 atoms, 24 k-points) to 51 s (60 atoms, 16 k-points) on 16 vCPUs, summing to 65 min.", "phono3py and FourPhonon, phonon Boltzmann transport with three-phonon scattering and randomly sampled four-phonon processes, after a fit of force constants to given forces (12 atoms, 810 three-phonon q-points): 4.6 min on 16 vCPUs (Intel Xeon).", "Together these used 19 vCPU-hours."]}}